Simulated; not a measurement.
{"formula": "MgAgInGa", "space_group": "R3m", "property": "plasma frequency and Fermi velocity", "method": {"name": "r²SCAN", "program": "The DFT code and BoltzTraP2 26.3.1", "known_error": "In our tests on 28 metals, its plasma frequencies missed the measured ones by 13% in the median and were mostly too high, most of all in the magnets Fe and FeSn, at 1.7 and 2.6 times the measured."}, "notes": ["BoltzTraP2 interpolated the bands from 690 irreducible k-points. The sums over the Fermi surface are at 300 K, without spin–orbit coupling. The plasma frequency is Drude's, unscreened. All electrons are taken to have one mean free path λ, which isn't calculated. Correlations that make electrons heavier are left out."], "structure": {"cell": {"a": 4.499, "c": 14.304}, "sites": [["Mg", "3a", 0, 0, 0], ["Ag", "3a", 0, 0, 0.4136], ["In", "3a", 0, 0, 0.2143], ["Ga", "3a", 0, 0, 0.7951]], "relaxed_in": "r²SCAN", "starting_structure": "a calculated one from the Alexandria database"}, "values": {"plasma_frequency_eV": 6.18, "rms_fermi_velocity_1e5_m_per_s": 10.7, "resistivity_times_mean_free_path_1e-16_ohm_m2": 14.5, "lowest_plasma_frequency_eV": 5.12, "highest_plasma_frequency_eV": 6.65, "resistivity_times_mean_free_path_along_best_axis_1e-16_ohm_m2": 12.8, "resistivity_times_mean_free_path_along_worst_axis_1e-16_ohm_m2": 19.6}, "ground_state": {"method": "r²SCAN", "program": "dft", "energy_above_hull_meV_per_atom": 53, "magnetic_order": "none"}, "notes_on_the_results": {"notes": ["The plasma frequency is 6.65 eV in the ab plane and 5.12 along c, with a root mean square of 6.18. On their own k-mesh, these sums have 0.27 states per eV and atom at the Fermi level.", "The resistivity times λ is 12.8 × 10⁻¹⁶ Ω m² in the ab plane and 19.6 along c, with a harmonic mean of 14.5.", "The remaining notes are on the crystal's structure and ground state.", "The crystal's relaxation began in space group Cm with 4 atoms in the primitive cell, and ended within 0.03 Å of the higher symmetry of space group R3m."]}, "run_times": {"this_property": ["r²SCAN single point with band energies, 2 runs (4 atoms, 525 k-points): 23 s (bands at 262 k-points) and 23 s (bands at 320 k-points) on 4 vCPUs (AMD EPYC).", "r²SCAN single point with band energies (4 atoms, 525 k-points, bands at 690 k-points): 8 s on 16 vCPUs (AMD EPYC).", "BoltzTraP2, band interpolation and Boltzmann transport, 2 runs (4 atoms, 3 bands): 8 s (262 irreducible k-points) and 9 s (690 irreducible k-points) on 4 vCPUs (Intel Xeon).", "Together these used 6.3 vCPU-minutes."]}}